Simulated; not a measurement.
{"series": "Ions by the loss of H from SiHFX, in the gas", "what_changes": "the ligand X", "about": "These values are gathered from the members' own records, and the series may have further members that aren't given here. A pair of members is compared in the methods that have both. The methods disagree on it if two put it in opposite orders, each by more than any stated margin, and it's otherwise too close to tell if one is within that margin. Signs are counted likewise. A percentage is null where the mean size is within the margin. Agreement between methods doesn't show that they're right.", "quantities": [{"quantity": "the threshold at 0 K of dissociative attachment, with the electron on what is lost, in eV", "methods_and_checks": ["A threshold is the least energy that an electron has to bring for the parts at rest, with no barrier or resonance calculated, and a negative one means that the step gives out energy. Single points in PySCF, in a triple-zeta basis with diffuse functions (quadruple zeta for CCSD(T)), on ωB97X-D3(BJ) structures, with a shared spin–orbit shift and, unless the value is vertical, zero-point energy. A member may never have been made. Each ion has the lowest form that any start reached. Other isomers weren't searched for, and may lie lower. Thresholds of attachment aren't checked against measurements."], "members": [{"member": "e⁻ + SiHFCl → SiFCl + H⁻ (X = Cl)", "ωB97M-V": 0.94, "PBE0-D3(BJ)": 1.37, "r²SCAN-D4": 1.43, "B2GP-PLYP-D3(BJ)": 1.37, "CCSD(T)": 1.14}, {"member": "e⁻ + SiHFBr → SiFBr + H⁻ (X = Br)", "ωB97M-V": 0.97, "PBE0-D3(BJ)": 1.38, "r²SCAN-D4": 1.43, "B2GP-PLYP-D3(BJ)": 1.38, "CCSD(T)": 1.16}, {"member": "e⁻ + SiHFI → SiFI + H⁻ (X = I)", "ωB97M-V": 1.04, "PBE0-D3(BJ)": 1.43, "r²SCAN-D4": 1.48, "B2GP-PLYP-D3(BJ)": 1.43, "CCSD(T)": 1.22}], "agreement": {"margin": 0.05, "all methods": {"on_each_member's_sign": {"agree": 3, "disagree": 0}, "on_each_pair's_order": {"agree": 0, "disagree": 0, "too_close_to_tell": 3}}, "PBE0-D3(BJ) against ωB97M-V": {"on_each_member's_sign": {"agree": 3, "disagree": 0}, "on_each_pair's_order": {"agree": 1, "disagree": 0, "too_close_to_tell": 2}, "mean_difference": 0.41, "mean_absolute_difference_as_percent_of_the_mean_size": 41.7, "mean_absolute_difference_in_changes_between_members_as_percent_of_their_mean_size": 40.0}, "r²SCAN-D4 against ωB97M-V": {"on_each_member's_sign": {"agree": 3, "disagree": 0}, "on_each_pair's_order": {"agree": 0, "disagree": 0, "too_close_to_tell": 3}, "mean_difference": 0.463, "mean_absolute_difference_as_percent_of_the_mean_size": 47.1, "mean_absolute_difference_in_changes_between_members_as_percent_of_their_mean_size": 50.0}, "B2GP-PLYP-D3(BJ) against ωB97M-V": {"on_each_member's_sign": {"agree": 3, "disagree": 0}, "on_each_pair's_order": {"agree": 1, "disagree": 0, "too_close_to_tell": 2}, "mean_difference": 0.41, "mean_absolute_difference_as_percent_of_the_mean_size": 41.7, "mean_absolute_difference_in_changes_between_members_as_percent_of_their_mean_size": 40.0}, "CCSD(T) against ωB97M-V": {"on_each_member's_sign": {"agree": 3, "disagree": 0}, "on_each_pair's_order": {"agree": 2, "disagree": 0, "too_close_to_tell": 1}, "mean_difference": 0.19, "mean_absolute_difference_as_percent_of_the_mean_size": 19.3, "mean_absolute_difference_in_changes_between_members_as_percent_of_their_mean_size": 20.0}}}, {"quantity": "the threshold at 0 K of dissociative ionisation, in eV", "methods_and_checks": ["A threshold is the least energy that an electron has to bring for the parts at rest, with no barrier or resonance calculated, and a negative one means that the step gives out energy. Single points in PySCF, in a triple-zeta basis with diffuse functions (quadruple zeta for CCSD(T)), on ωB97X-D3(BJ) structures, with a shared spin–orbit shift and, unless the value is vertical, zero-point energy. A member may never have been made. Each ion has the lowest form that any start reached. Other isomers weren't searched for, and may lie lower. The check that follows covers only the members that are marked as within it. On 16 measured thresholds of dissociative ionisation (of halomethanes, three hydrides and three carbonyls), ωB97M-V is off by a mean of 0.25 eV (2.1%), which passes the limit of 3% that was set beforehand, as do its trends."], "members": [{"member": "e⁻ + SiHFCl → SiFCl⁺ + H + 2 e⁻ (X = Cl)", "ωB97M-V": 11.83, "PBE0-D3(BJ)": 11.91, "r²SCAN-D4": 11.92, "B2GP-PLYP-D3(BJ)": 11.87, "CCSD(T)": 11.98}, {"member": "e⁻ + SiHFBr → SiFBr⁺ + H + 2 e⁻ (X = Br)", "ωB97M-V": 11.61, "PBE0-D3(BJ)": 11.68, "r²SCAN-D4": 11.7, "B2GP-PLYP-D3(BJ)": 11.64, "CCSD(T)": 11.75}, {"member": "e⁻ + SiHFI → SiFI⁺ + H + 2 e⁻ (X = I)", "ωB97M-V": 11.27, "PBE0-D3(BJ)": 11.33, "r²SCAN-D4": 11.36, "B2GP-PLYP-D3(BJ)": 11.27, "CCSD(T)": 11.37}], "agreement": {"margin": 0.05, "all methods": {"on_each_member's_sign": {"agree": 3, "disagree": 0}, "on_each_pair's_order": {"agree": 3, "disagree": 0}}, "PBE0-D3(BJ) against ωB97M-V": {"on_each_member's_sign": {"agree": 3, "disagree": 0}, "on_each_pair's_order": {"agree": 3, "disagree": 0}, "mean_difference": 0.07, "mean_absolute_difference_as_percent_of_the_mean_size": 0.6, "mean_absolute_difference_in_changes_between_members_as_percent_of_their_mean_size": 3.6}, "r²SCAN-D4 against ωB97M-V": {"on_each_member's_sign": {"agree": 3, "disagree": 0}, "on_each_pair's_order": {"agree": 3, "disagree": 0}, "mean_difference": 0.09, "mean_absolute_difference_as_percent_of_the_mean_size": 0.8, "mean_absolute_difference_in_changes_between_members_as_percent_of_their_mean_size": 0.0}, "B2GP-PLYP-D3(BJ) against ωB97M-V": {"on_each_member's_sign": {"agree": 3, "disagree": 0}, "on_each_pair's_order": {"agree": 3, "disagree": 0}, "mean_difference": 0.0233, "mean_absolute_difference_as_percent_of_the_mean_size": 0.2, "mean_absolute_difference_in_changes_between_members_as_percent_of_their_mean_size": 7.1}, "CCSD(T) against ωB97M-V": {"on_each_member's_sign": {"agree": 3, "disagree": 0}, "on_each_pair's_order": {"agree": 3, "disagree": 0}, "mean_difference": 0.13, "mean_absolute_difference_as_percent_of_the_mean_size": 1.1, "mean_absolute_difference_in_changes_between_members_as_percent_of_their_mean_size": 8.9}}}, {"quantity": "the threshold at 0 K of dissociative attachment, with the electron on what remains, in eV", "methods_and_checks": ["A threshold is the least energy that an electron has to bring for the parts at rest, with no barrier or resonance calculated, and a negative one means that the step gives out energy. Single points in PySCF, in a triple-zeta basis with diffuse functions (quadruple zeta for CCSD(T)), on ωB97X-D3(BJ) structures, with a shared spin–orbit shift and, unless the value is vertical, zero-point energy. A member may never have been made. Each ion has the lowest form that any start reached. Other isomers weren't searched for, and may lie lower. Thresholds of attachment aren't checked against measurements."], "members": [{"member": "e⁻ + SiHFCl → SiFCl⁻ + H (X = Cl)", "ωB97M-V": 1.04, "PBE0-D3(BJ)": 1.05, "r²SCAN-D4": 1.17, "B2GP-PLYP-D3(BJ)": 1.13, "CCSD(T)": 1.13}, {"member": "e⁻ + SiHFBr → SiFBr⁻ + H (X = Br)", "ωB97M-V": 0.9, "PBE0-D3(BJ)": 0.9, "r²SCAN-D4": 1.01, "B2GP-PLYP-D3(BJ)": 0.97, "CCSD(T)": 0.97}, {"member": "e⁻ + SiHFI → SiFI⁻ + H (X = I)", "ωB97M-V": 0.72, "PBE0-D3(BJ)": 0.73, "r²SCAN-D4": 0.83, "B2GP-PLYP-D3(BJ)": 0.8, "CCSD(T)": 0.79}], "agreement": {"margin": 0.05, "all methods": {"on_each_member's_sign": {"agree": 3, "disagree": 0}, "on_each_pair's_order": {"agree": 3, "disagree": 0}}, "PBE0-D3(BJ) against ωB97M-V": {"on_each_member's_sign": {"agree": 3, "disagree": 0}, "on_each_pair's_order": {"agree": 3, "disagree": 0}, "mean_difference": 0.00667, "mean_absolute_difference_as_percent_of_the_mean_size": 0.8, "mean_absolute_difference_in_changes_between_members_as_percent_of_their_mean_size": 3.1}, "r²SCAN-D4 against ωB97M-V": {"on_each_member's_sign": {"agree": 3, "disagree": 0}, "on_each_pair's_order": {"agree": 3, "disagree": 0}, "mean_difference": 0.117, "mean_absolute_difference_as_percent_of_the_mean_size": 13.2, "mean_absolute_difference_in_changes_between_members_as_percent_of_their_mean_size": 6.2}, "B2GP-PLYP-D3(BJ) against ωB97M-V": {"on_each_member's_sign": {"agree": 3, "disagree": 0}, "on_each_pair's_order": {"agree": 3, "disagree": 0}, "mean_difference": 0.08, "mean_absolute_difference_as_percent_of_the_mean_size": 9.0, "mean_absolute_difference_in_changes_between_members_as_percent_of_their_mean_size": 6.2}, "CCSD(T) against ωB97M-V": {"on_each_member's_sign": {"agree": 3, "disagree": 0}, "on_each_pair's_order": {"agree": 3, "disagree": 0}, "mean_difference": 0.0767, "mean_absolute_difference_as_percent_of_the_mean_size": 8.6, "mean_absolute_difference_in_changes_between_members_as_percent_of_their_mean_size": 6.2}}}]}